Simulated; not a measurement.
{"material": "amorphous Zr₀.₆Ba₀.₄O₁.₁₆N₀.₂₉ on GaN", "family": "amorphous insulators on GaN and silicon carbide", "design": {"channel": "GaN", "host": "Zr", "guest": "Ba", "share": 0.4, "nitrogen": 0.2}, "what": "one periodic stack of amorphous Zr₀.₆Ba₀.₄O₁.₁₆N₀.₂₉ and GaN(0001), with two interfaces", "formula": "Ba17Ga120Zr25H18N134O55", "method": "Quenched from the melt with the learned potential PET-MAD, and partly relaxed in r²SCAN with the channel's inner planes held. The barriers use this stack's line-up, HSE06 edges for the channel, and dielectric-dependent PBE0 edges for the vibrating glass. The channel is two mirrored halves, whose backs are capped with hydrogen and face each other across a gap.", "check_against_measurements": {"summary": "Barriers for holes were compared with 18 photoemission values from three groups, mostly of simple oxides on GaN. A change of insulator within one group's values was 0.63 eV off, against 1.03 eV for predicting no change, but among the metal oxides alone it was hardly better than predicting no change. Barriers for electrons failed the same check (1.6 eV off, no better than no change), and oxynitrides, the interface's own dipole and the other properties are unchecked.", "properties": {"barrier for holes": {"bar": "missed, with an error in a change of 0.63 eV, where 0.5 was allowed and predicting no change gives 1.03", "least_change_taken_as_resolved": "0.65 eV"}}, "failed": {"barrier for electrons": "an error in a change of 1.63 eV, against a bar of 0.50 and 1.60 for predicting no change"}}, "known_limit": "Against 12 measured cases on GaN and SiC, ten of this method's conduction edges were within about 0.8 eV, as often high as low. MgO's was about 3 eV too low, and that of an oxide of Al and Ti 1.5 eV too high. So a change in the barrier for electrons between insulators was no better than predicting none.", "caveats": ["By our own rule, a cell is partly crystallised if its cations' strongest Bragg peak is over half a perfect crystal's. Glassy ones have 0.15 to 0.4 of it, and some lie between.", "The hybrid's gaps of these glasses can miss those of real films by about 2 eV either way. Silica's is 9.9 eV against a measured 8.9 (Afanas'ev and Stesmans, 2000), and MgO's barriers on GaN are 2.3 eV for holes and 0.1 for electrons, against a measured 1.2 and 2.8 (Supardan and colleagues, 2019)."], "against_photoemission": "This very pair wasn't compared. In the check's ZrO₂ on GaN, the insulator's conduction edge over the channel's valence edge is 0.32 eV below one group's measured value, and the barrier for holes is 0.75 eV above one group's measured value. Nitrogen moves the valence edge, and this design may miss by another amount.", "quench_ps": 13.8, "partly_crystallised": false, "strongest_bragg_peak_of_the_cations": 0.238, "barriers_ev": {"electrons": 1.125, "holes": -0.065}, "r2scan_gap_at_one_k_point_ev": 0.01, "largest_force_left_ev_angstrom": 0.185, "structure_from_learned_potential": {"lattice_angstrom": [[9.567, 5.524, 0.0], [-9.567, 5.524, 0.0], [0.0, 0.0, 49.359]], "sites_fractional": [["Ga", 0.0058, 0.5036, 0.566], ["Ga", 0.1725, 0.8357, 0.5696], ["Ga", 0.988, 0.9933, 0.5699], ["Ga", 0.1719, 0.3349, 0.5688], ["Ga", 0.3322, 0.6645, 0.5687], ["Ga", 0.3326, 0.1696, 0.5691], ["Ga", 0.5098, 0.5066, 0.5701], ["Ga", 0.6598, 0.8384, 0.566], ["Ga", 0.4984, 0.0017, 0.5686], ["Ga", 0.6644, 0.331, 0.5698], ["Ga", 0.8415, 0.6687, 0.5653], ["Ga", 0.8351, 0.1713, 0.5581], ["N", 0.1693, 0.6697, 0.5549], ["N", 0.335, 0.0052, 0.5559], ["N", 0.1602, 0.162, 0.5573], ["N", 0.339, 0.5014, 0.556], ["N", 0.4926, 0.8344, 0.5548], ["N", 0.5015, 0.3359, 0.5561], ["N", 0.6734, 0.6743, 0.5558], ["N", 0.8302, 0.0014, 0.554], ["N", 0.6648, 0.1666, 0.555], ["N", 0.833, 0.4962, 0.5554], ["N", 0.0068, 0.8379, 0.5557], ["N", 0.0062, 0.3361, 0.5549], ["Ga", 0.1681, 0.6685, 0.5155], ["Ga", 0.333, 0.0006, 0.516], ["Ga", 0.166, 0.1657, 0.5165], ["Ga", 0.335, 0.5007, 0.5161], ["Ga", 0.4981, 0.8333, 0.5153], ["Ga", 0.4999, 0.3339, 0.5162], ["Ga", 0.6666, 0.6666, 0.5156], ["Ga", 0.8335, 0.9976, 0.5141], ["Ga", 0.6631, 0.1665, 0.5145], ["Ga", 0.8327, 0.4989, 0.5154], ["Ga", 0.0022, 0.8347, 0.5158], ["Ga", 0.0039, 0.3364, 0.5142], ["N", 0.0, 0.5, 0.5029], ["N", 0.1667, 0.8333, 0.5029], ["N", 0.0, 0.0, 0.5029], ["N", 0.1667, 0.3333, 0.5029], ["N", 0.3333, 0.6667, 0.5029], ["N", 0.3333, 0.1667, 0.5029], ["N", 0.5, 0.5, 0.5029], ["N", 0.6667, 0.8333, 0.5029], ["N", 0.5, 0.0, 0.5029], ["N", 0.6667, 0.3333, 0.5029], ["N", 0.8333, 0.6667, 0.5029], ["N", 0.8333, 0.1667, 0.5029], ["Ga", 0.0, 0.5, 0.4632], ["Ga", 0.1667, 0.8333, 0.4632], ["Ga", 0.0, 0.0, 0.4632], ["Ga", 0.1667, 0.3333, 0.4632], ["Ga", 0.3333, 0.6667, 0.4632], ["Ga", 0.3333, 0.1667, 0.4632], ["Ga", 0.5, 0.5, 0.4632], ["Ga", 0.6667, 0.8333, 0.4632], ["Ga", 0.5, 0.0, 0.4632], ["Ga", 0.6667, 0.3333, 0.4632], ["Ga", 0.8333, 0.6667, 0.4632], ["Ga", 0.8333, 0.1667, 0.4632], ["N", 0.1667, 0.6667, 0.4502], ["N", 0.3333, 1.0, 0.4502], ["N", 0.1667, 0.1667, 0.4502], ["N", 0.3333, 0.5, 0.4502], ["N", 0.5, 0.8333, 0.4502], ["N", 0.5, 0.3333, 0.4502], ["N", 0.6667, 0.6667, 0.4502], ["N", 0.8333, 1.0, 0.4502], ["N", 0.6667, 0.1667, 0.4502], ["N", 0.8333, 0.5, 0.4502], ["N", 0.0, 0.8333, 0.4502], ["N", 1.0, 0.3333, 0.4502], ["Ga", 0.1667, 0.6667, 0.4106], ["Ga", 0.3333, 1.0, 0.4106], ["Ga", 0.1667, 0.1667, 0.4106], ["Ga", 0.3333, 0.5, 0.4106], ["Ga", 0.5, 0.8333, 0.4106], ["Ga", 0.5, 0.3333, 0.4106], ["Ga", 0.6667, 0.6667, 0.4106], ["Ga", 0.8333, 1.0, 0.4106], ["Ga", 0.6667, 0.1667, 0.4106], ["Ga", 0.8333, 0.5, 0.4106], ["Ga", 0.0, 0.8333, 0.4106], ["Ga", 1.0, 0.3333, 0.4106], ["N", 0.0, 0.5, 0.3976], ["N", 0.1667, 0.8333, 0.3976], ["N", 0.0, 0.0, 0.3976], ["N", 0.1667, 0.3333, 0.3976], ["N", 0.3333, 0.6667, 0.3976], ["N", 0.3333, 0.1667, 0.3976], ["N", 0.5, 0.5, 0.3976], ["N", 0.6667, 0.8333, 0.3976], ["N", 0.5, 0.0, 0.3976], ["N", 0.6667, 0.3333, 0.3976], ["N", 0.8333, 0.6667, 0.3976], ["N", 0.8333, 0.1667, 0.3976], ["Ga", 0.0, 0.5, 0.358], ["Ga", 0.1667, 0.8333, 0.358], ["Ga", 0.0, 0.0, 0.358], ["Ga", 0.1667, 0.3333, 0.358], ["Ga", 0.3333, 0.6667, 0.358], ["Ga", 0.3333, 0.1667, 0.358], ["Ga", 0.5, 0.5, 0.358], ["Ga", 0.6667, 0.8333, 0.358], ["Ga", 0.5, 0.0, 0.358], ["Ga", 0.6667, 0.3333, 0.358], ["Ga", 0.8333, 0.6667, 0.358], ["Ga", 0.8333, 0.1667, 0.358], ["N", 0.1667, 0.6667, 0.345], ["N", 0.3333, 1.0, 0.345], ["N", 0.1667, 0.1667, 0.345], ["N", 0.3333, 0.5, 0.345], ["N", 0.5, 0.8333, 0.345], ["N", 0.5, 0.3333, 0.345], ["N", 0.6667, 0.6667, 0.345], ["N", 0.8333, 1.0, 0.345], ["N", 0.6667, 0.1667, 0.345], ["N", 0.8333, 0.5, 0.345], ["N", 0.0, 0.8333, 0.345], ["N", 1.0, 0.3333, 0.345], ["H", 0.3333, 1.0, 0.3243], ["H", 0.1667, 0.1667, 0.3243], ["H", 0.3333, 0.5, 0.3243], ["H", 0.5, 0.8333, 0.3243], ["H", 0.6667, 0.6667, 0.3243], ["H", 0.6667, 0.1667, 0.3243], ["H", 0.8333, 0.5, 0.3243], ["H", 0.0, 0.8333, 0.3243], ["H", 1.0, 0.3333, 0.3243], ["Ga", 0.9994, 0.4992, 0.0005], ["Ga", 0.1655, 0.8309, 0.0076], ["Ga", 0.0077, 0.9998, 0.9959], ["Ga", 0.1674, 0.3358, 0.9985], ["Ga", 0.3296, 0.6668, 0.9993], ["Ga", 0.3328, 0.1668, 0.0019], ["Ga", 0.4932, 0.4945, 0.0009], ["Ga", 0.6658, 0.8302, 0.0089], ["Ga", 0.5028, 0.9979, 0.9999], ["Ga", 0.6636, 0.3298, 0.0008], ["Ga", 0.8286, 0.6598, 0.9985], ["Ga", 0.8348, 0.1718, 0.9994], ["N", 0.1637, 0.6639, 0.0144], ["N", 0.3349, 0.9978, 0.0133], ["N", 0.1645, 0.167, 0.012], ["N", 0.3305, 0.5018, 0.013], ["N", 0.4981, 0.8309, 0.0134], ["N", 0.4995, 0.331, 0.0141], ["N", 0.6646, 0.6622, 0.0134], ["N", 0.8365, 0.0002, 0.0107], ["N", 0.6659, 0.1639, 0.0132], ["N", 0.8312, 0.4967, 0.0128], ["N", 0.9961, 0.8303, 0.0119], ["N", 0.0015, 0.3334, 0.0129], ["Ga", 0.1661, 0.6643, 0.0539], ["Ga", 0.3353, 0.0015, 0.0537], ["Ga", 0.166, 0.1674, 0.0521], ["Ga", 0.3326, 0.4998, 0.0525], ["Ga", 0.4973, 0.8329, 0.0537], ["Ga", 0.5005, 0.3331, 0.0533], ["Ga", 0.6663, 0.6633, 0.0537], ["Ga", 0.8368, 0.0034, 0.0527], ["Ga", 0.6671, 0.1669, 0.0528], ["Ga", 0.8333, 0.4994, 0.0525], ["Ga", 0.9974, 0.8332, 0.0528], ["Ga", 0.001, 0.3338, 0.0525], ["N", 0.0, 0.5, 0.0656], ["N", 0.1667, 0.8333, 0.0656], ["N", 0.0, 0.0, 0.0656], ["N", 0.1667, 0.3333, 0.0656], ["N", 0.3333, 0.6667, 0.0656], ["N", 0.3333, 0.1667, 0.0656], ["N", 0.5, 0.5, 0.0656], ["N", 0.6667, 0.8333, 0.0656], ["N", 0.5, 0.0, 0.0656], ["N", 0.6667, 0.3333, 0.0656], ["N", 0.8333, 0.6667, 0.0656], ["N", 0.8333, 0.1667, 0.0656], ["Ga", 0.0, 0.5, 0.1052], ["Ga", 0.1667, 0.8333, 0.1052], ["Ga", 0.0, 0.0, 0.1052], ["Ga", 0.1667, 0.3333, 0.1052], ["Ga", 0.3333, 0.6667, 0.1052], ["Ga", 0.3333, 0.1667, 0.1052], ["Ga", 0.5, 0.5, 0.1052], ["Ga", 0.6667, 0.8333, 0.1052], ["Ga", 0.5, 0.0, 0.1052], ["Ga", 0.6667, 0.3333, 0.1052], ["Ga", 0.8333, 0.6667, 0.1052], ["Ga", 0.8333, 0.1667, 0.1052], ["N", 0.1667, 0.6667, 0.1182], ["N", 0.3333, 1.0, 0.1182], ["N", 0.1667, 0.1667, 0.1182], ["N", 0.3333, 0.5, 0.1182], ["N", 0.5, 0.8333, 0.1182], ["N", 0.5, 0.3333, 0.1182], ["N", 0.6667, 0.6667, 0.1182], ["N", 0.8333, 1.0, 0.1182], ["N", 0.6667, 0.1667, 0.1182], ["N", 0.8333, 0.5, 0.1182], ["N", 0.0, 0.8333, 0.1182], ["N", 1.0, 0.3333, 0.1182], ["Ga", 0.1667, 0.6667, 0.1579], ["Ga", 0.3333, 1.0, 0.1579], ["Ga", 0.1667, 0.1667, 0.1579], ["Ga", 0.3333, 0.5, 0.1579], ["Ga", 0.5, 0.8333, 0.1579], ["Ga", 0.5, 0.3333, 0.1579], ["Ga", 0.6667, 0.6667, 0.1579], ["Ga", 0.8333, 1.0, 0.1579], ["Ga", 0.6667, 0.1667, 0.1579], ["Ga", 0.8333, 0.5, 0.1579], ["Ga", 0.0, 0.8333, 0.1579], ["Ga", 1.0, 0.3333, 0.1579], ["N", 0.0, 0.5, 0.1708], ["N", 0.1667, 0.8333, 0.1708], ["N", 0.0, 0.0, 0.1708], ["N", 0.1667, 0.3333, 0.1708], ["N", 0.3333, 0.6667, 0.1708], ["N", 0.3333, 0.1667, 0.1708], ["N", 0.5, 0.5, 0.1708], ["N", 0.6667, 0.8333, 0.1708], ["N", 0.5, 0.0, 0.1708], ["N", 0.6667, 0.3333, 0.1708], ["N", 0.8333, 0.6667, 0.1708], ["N", 0.8333, 0.1667, 0.1708], ["Ga", 0.0, 0.5, 0.2105], ["Ga", 0.1667, 0.8333, 0.2105], ["Ga", 0.0, 0.0, 0.2105], ["Ga", 0.1667, 0.3333, 0.2105], ["Ga", 0.3333, 0.6667, 0.2105], ["Ga", 0.3333, 0.1667, 0.2105], ["Ga", 0.5, 0.5, 0.2105], ["Ga", 0.6667, 0.8333, 0.2105], ["Ga", 0.5, 0.0, 0.2105], ["Ga", 0.6667, 0.3333, 0.2105], ["Ga", 0.8333, 0.6667, 0.2105], ["Ga", 0.8333, 0.1667, 0.2105], ["N", 0.1667, 0.6667, 0.2234], ["N", 0.3333, 1.0, 0.2234], ["N", 0.1667, 0.1667, 0.2234], ["N", 0.3333, 0.5, 0.2234], ["N", 0.5, 0.8333, 0.2234], ["N", 0.5, 0.3333, 0.2234], ["N", 0.6667, 0.6667, 0.2234], ["N", 0.8333, 1.0, 0.2234], ["N", 0.6667, 0.1667, 0.2234], ["N", 0.8333, 0.5, 0.2234], ["N", 0.0, 0.8333, 0.2234], ["N", 1.0, 0.3333, 0.2234], ["H", 0.3333, 1.0, 0.2441], ["H", 0.1667, 0.1667, 0.2441], ["H", 0.3333, 0.5, 0.2441], ["H", 0.5, 0.8333, 0.2441], ["H", 0.6667, 0.6667, 0.2441], ["H", 0.6667, 0.1667, 0.2441], ["H", 0.8333, 0.5, 0.2441], ["H", 0.0, 0.8333, 0.2441], ["H", 1.0, 0.3333, 0.2441], ["O", 0.3337, 0.1503, 0.965], ["N", 0.3293, 0.648, 0.9061], ["N", 0.8171, 0.429, 0.8606], ["Ba", 0.6318, 0.5035, 0.6831], ["Zr", 0.8332, 0.3091, 0.678], ["Zr", 0.3547, 0.8318, 0.6291], ["O", 0.0818, 0.6512, 0.7458], ["N", 0.7467, 0.0994, 0.6923], ["Ba", 0.8568, 0.6132, 0.769], ["Ba", 0.1954, 0.1923, 0.9276], ["Zr", 0.4947, 0.1787, 0.6314], ["O", 0.4296, 0.2922, 0.6558], ["O", 0.5645, 0.132, 0.8629], ["O", 0.5375, 0.8545, 0.8601], ["O", 0.3393, 0.1876, 0.6074], ["O", 0.1151, 0.544, 0.8556], ["O", 0.7789, 0.475, 0.9175], ["O", 0.3127, 0.6587, 0.6063], ["O", 0.8945, 0.0174, 0.802], ["Zr", 0.376, 0.6588, 0.6837], ["Zr", 0.5771, 0.7426, 0.8908], ["O", 0.0481, 0.7781, 0.8684], ["N", 0.677, 0.3136, 0.6084], ["Ba", 0.118, 0.23, 0.7845], ["Ba", 0.5655, 0.5441, 0.8221], ["Ba", 0.7607, 0.0673, 0.6282], ["O", 0.2097, 0.6711, 0.6553], ["O", 0.8012, 0.6371, 0.9621], ["O", 0.5385, 0.666, 0.7011], ["O", 0.1754, 0.3576, 0.9605], ["N", 0.7801, 0.9126, 0.886], ["Zr", 0.4694, 0.144, 0.9419], ["Zr", 0.649, 0.3054, 0.8863], ["Zr", 0.1873, 0.5178, 0.9395], ["Ba", 0.4421, 0.5528, 0.7469], ["O", 0.1876, 0.3519, 0.6066], ["N", 0.5273, 0.1231, 0.726], ["O", 0.6907, 0.9626, 0.7459], ["Zr", 0.1578, 0.4884, 0.6333], ["Zr", 0.9529, 0.3588, 0.8765], ["Ba", 0.9925, 0.7235, 0.9229], ["O", 0.1407, 0.3338, 0.8858], ["O", 0.2819, 0.4775, 0.8282], ["O", 0.2011, 0.8438, 0.6068], ["O", 0.2895, 0.7734, 0.8101], ["O", 0.51, 0.9955, 0.9622], ["N", 0.5808, 0.1427, 0.7554], ["Zr", 0.6955, 0.0386, 0.8763], ["Zr", 0.9482, 0.6154, 0.8431], ["N", 0.8843, 0.3868, 0.7148], ["O", 0.0177, 0.4603, 0.914], ["Zr", 0.28, 0.5107, 0.8701], ["O", 0.7645, 0.7532, 0.6551], ["O", 0.0061, 0.5035, 0.9628], ["O", 0.842, 0.6894, 0.824], ["O", 0.2321, 0.5285, 0.7132], ["Zr", 0.5241, 0.2955, 0.7557], ["Zr", 0.8383, 0.347, 0.9397], ["O", 0.6254, 0.4684, 0.7347], ["Ba", 0.7812, 0.946, 0.9428], ["O", 0.5054, 0.855, 0.6584], ["O", 0.3654, 0.9983, 0.6556], ["N", 0.9349, 0.2723, 0.7607], ["Zr", 0.6253, 0.499, 0.9384], ["Zr", 0.8451, 0.4908, 0.6209], ["Ba", 0.7584, 0.2558, 0.8095], ["O", 0.6007, 0.7145, 0.785], ["N", 0.4971, 0.2941, 0.9143], ["O", 0.0763, 0.9527, 0.6886], ["Zr", 0.7177, 0.7291, 0.6176], ["Zr", 0.7649, 0.1752, 0.7355], ["Zr", 0.1859, 0.5738, 0.8093], ["O", 0.9172, 0.9505, 0.6052], ["O", 0.322, 0.9567, 0.9207], ["O", 0.6086, 0.372, 0.7916], ["Ba", 0.9402, 0.9394, 0.8474], ["O", 0.4803, 0.4678, 0.9648], ["N", 0.5441, 0.5307, 0.6088], ["O", 0.6359, 0.8421, 0.6032], ["O", 0.9822, 0.5281, 0.8079], ["O", 0.016, 0.9933, 0.959], ["O", 0.8656, 0.1826, 0.8536], ["O", 0.4831, 0.5575, 0.8701], ["O", 0.2158, 0.5102, 0.7729], ["Ba", 0.2771, 0.1635, 0.7007], ["O", 0.5775, 0.9176, 0.9128], ["O", 0.3262, 0.2577, 0.7528], ["N", 0.315, 0.4873, 0.6555], ["O", 0.973, 0.3323, 0.649], ["Ba", 0.0883, 0.7272, 0.6956], ["O", 0.0124, 0.4988, 0.6039], ["Zr", 0.3965, 0.8322, 0.932], ["Ba", 0.3294, 0.8885, 0.8588], ["Ba", 0.0986, 0.9554, 0.6361], ["O", 0.3728, 0.8287, 0.7052], ["O", 0.8379, 0.192, 0.9622], ["Ba", 0.8087, 0.8918, 0.7015], ["Zr", 0.5282, 0.0172, 0.6881], ["O", 0.8557, 0.664, 0.6041], ["O", 0.6248, 0.2115, 0.664], ["O", 0.5018, 0.0135, 0.6073], ["O", 0.8482, 0.5026, 0.6604], ["O", 0.6445, 0.6708, 0.9216], ["O", 0.6543, 0.3143, 0.9623], ["Ba", 0.3962, 0.8665, 0.7575], ["Zr", 0.7681, 0.8896, 0.7738], ["N", 0.7647, 0.2237, 0.9038], ["Zr", 0.0662, 0.4665, 0.7397], ["Zr", 0.3701, 0.3873, 0.6273], ["N", 0.3028, 0.6889, 0.9626], ["O", 0.873, 0.8363, 0.7501]]}, "structure_after_r2scan": {"lattice_angstrom": [[9.567, 5.524, 0.0], [-9.567, 5.524, 0.0], [0.0, 0.0, 49.359]], "sites_fractional": [["Ga", 0.0062, 0.5025, 0.5658], ["Ga", 0.173, 0.8352, 0.5701], ["Ga", 0.9864, 0.991, 0.5698], ["Ga", 0.1689, 0.3343, 0.5687], ["Ga", 0.3326, 0.6651, 0.5691], ["Ga", 0.3332, 0.1692, 0.569], ["Ga", 0.5098, 0.5065, 0.5705], ["Ga", 0.6625, 0.8409, 0.5665], ["Ga", 0.501, 0.0038, 0.5692], ["Ga", 0.6648, 0.3294, 0.5705], ["Ga", 0.8424, 0.6659, 0.5661], ["Ga", 0.836, 0.1708, 0.5673], ["N", 0.1705, 0.6705, 0.5549], ["N", 0.3356, 0.0045, 0.5561], ["N", 0.1607, 0.1618, 0.5573], ["N", 0.3387, 0.5013, 0.5562], ["N", 0.4935, 0.8346, 0.5551], ["N", 0.5019, 0.336, 0.5562], ["N", 0.6746, 0.674, 0.556], ["N", 0.8313, 0.0021, 0.554], ["N", 0.666, 0.1669, 0.5552], ["N", 0.833, 0.4948, 0.5551], ["N", 0.0068, 0.8355, 0.5558], ["N", 0.0055, 0.3354, 0.5547], ["Ga", 0.168, 0.6683, 0.5157], ["Ga", 0.3337, 0.0006, 0.5164], ["Ga", 0.1656, 0.1656, 0.5168], ["Ga", 0.3344, 0.5005, 0.5165], ["Ga", 0.4983, 0.8336, 0.5158], ["Ga", 0.5006, 0.3339, 0.5166], ["Ga", 0.6672, 0.6672, 0.5161], ["Ga", 0.8336, 0.0004, 0.5151], ["Ga", 0.666, 0.1666, 0.5159], ["Ga", 0.8323, 0.4982, 0.5156], ["Ga", 0.002, 0.8344, 0.5161], ["Ga", 0.0009, 0.3332, 0.5153], ["N", 0.0, 0.5, 0.5029], ["N", 0.1667, 0.8333, 0.5029], ["N", 0.0, 0.0, 0.5029], ["N", 0.1667, 0.3333, 0.5029], ["N", 0.3333, 0.6667, 0.5029], ["N", 0.3333, 0.1667, 0.5029], ["N", 0.5, 0.5, 0.5029], ["N", 0.6667, 0.8333, 0.5029], ["N", 0.5, 0.0, 0.5029], ["N", 0.6667, 0.3333, 0.5029], ["N", 0.8333, 0.6667, 0.5029], ["N", 0.8333, 0.1667, 0.5029], ["Ga", 0.0, 0.5, 0.4632], ["Ga", 0.1667, 0.8333, 0.4632], ["Ga", 0.0, 0.0, 0.4632], ["Ga", 0.1667, 0.3333, 0.4632], ["Ga", 0.3333, 0.6667, 0.4632], ["Ga", 0.3333, 0.1667, 0.4632], ["Ga", 0.5, 0.5, 0.4632], ["Ga", 0.6667, 0.8333, 0.4632], ["Ga", 0.5, 0.0, 0.4632], ["Ga", 0.6667, 0.3333, 0.4632], ["Ga", 0.8333, 0.6667, 0.4632], ["Ga", 0.8333, 0.1667, 0.4632], ["N", 0.1667, 0.6667, 0.4502], ["N", 0.3333, 1.0, 0.4502], ["N", 0.1667, 0.1667, 0.4502], ["N", 0.3333, 0.5, 0.4502], ["N", 0.5, 0.8333, 0.4502], ["N", 0.5, 0.3333, 0.4502], ["N", 0.6667, 0.6667, 0.4502], ["N", 0.8333, 1.0, 0.4502], ["N", 0.6667, 0.1667, 0.4502], ["N", 0.8333, 0.5, 0.4502], ["N", 0.0, 0.8333, 0.4502], ["N", 1.0, 0.3333, 0.4502], ["Ga", 0.1667, 0.6667, 0.4106], ["Ga", 0.3333, 1.0, 0.4106], ["Ga", 0.1667, 0.1667, 0.4106], ["Ga", 0.3333, 0.5, 0.4106], ["Ga", 0.5, 0.8333, 0.4106], ["Ga", 0.5, 0.3333, 0.4106], ["Ga", 0.6667, 0.6667, 0.4106], ["Ga", 0.8333, 1.0, 0.4106], ["Ga", 0.6667, 0.1667, 0.4106], ["Ga", 0.8333, 0.5, 0.4106], ["Ga", 0.0, 0.8333, 0.4106], ["Ga", 1.0, 0.3333, 0.4106], ["N", 0.0, 0.5, 0.3976], ["N", 0.1667, 0.8333, 0.3976], ["N", 0.0, 0.0, 0.3976], ["N", 0.1667, 0.3333, 0.3976], ["N", 0.3333, 0.6667, 0.3976], ["N", 0.3333, 0.1667, 0.3976], ["N", 0.5, 0.5, 0.3976], ["N", 0.6667, 0.8333, 0.3976], ["N", 0.5, 0.0, 0.3976], ["N", 0.6667, 0.3333, 0.3976], ["N", 0.8333, 0.6667, 0.3976], ["N", 0.8333, 0.1667, 0.3976], ["Ga", 0.0, 0.5, 0.358], ["Ga", 0.1667, 0.8333, 0.358], ["Ga", 0.0, 0.0, 0.358], ["Ga", 0.1667, 0.3333, 0.358], ["Ga", 0.3333, 0.6667, 0.358], ["Ga", 0.3333, 0.1667, 0.358], ["Ga", 0.5, 0.5, 0.358], ["Ga", 0.6667, 0.8333, 0.358], ["Ga", 0.5, 0.0, 0.358], ["Ga", 0.6667, 0.3333, 0.358], ["Ga", 0.8333, 0.6667, 0.358], ["Ga", 0.8333, 0.1667, 0.358], ["N", 0.1667, 0.6667, 0.345], ["N", 0.3333, 1.0, 0.345], ["N", 0.1667, 0.1667, 0.345], ["N", 0.3333, 0.5, 0.345], ["N", 0.5, 0.8333, 0.345], ["N", 0.5, 0.3333, 0.345], ["N", 0.6667, 0.6667, 0.345], ["N", 0.8333, 1.0, 0.345], ["N", 0.6667, 0.1667, 0.345], ["N", 0.8333, 0.5, 0.345], ["N", 0.0, 0.8333, 0.345], ["N", 1.0, 0.3333, 0.345], ["H", 0.3333, 1.0, 0.3243], ["H", 0.1667, 0.1667, 0.3243], ["H", 0.3333, 0.5, 0.3243], ["H", 0.5, 0.8333, 0.3243], ["H", 0.6667, 0.6667, 0.3243], ["H", 0.6667, 0.1667, 0.3243], ["H", 0.8333, 0.5, 0.3243], ["H", 0.0, 0.8333, 0.3243], ["H", 1.0, 0.3333, 0.3243], ["Ga", 0.9986, 0.4988, 0.0001], ["Ga", 0.1663, 0.8307, 0.0067], ["Ga", 0.0058, 0.9998, 0.9963], ["Ga", 0.1679, 0.336, 0.9987], ["Ga", 0.3306, 0.6686, 0.9993], ["Ga", 0.3327, 0.1666, 0.0015], ["Ga", 0.4957, 0.4967, 0.0002], ["Ga", 0.6628, 0.8274, 0.9993], ["Ga", 0.5033, 0.9961, 0.9999], ["Ga", 0.664, 0.329, 0.0003], ["Ga", 0.8265, 0.6594, 0.9984], ["Ga", 0.835, 0.1686, 0.9992], ["N", 0.1625, 0.6631, 0.0144], ["N", 0.3349, 0.9981, 0.0132], ["N", 0.1659, 0.1677, 0.0122], ["N", 0.3314, 0.5019, 0.0128], ["N", 0.4979, 0.8307, 0.0135], ["N", 0.4997, 0.3308, 0.0137], ["N", 0.6646, 0.6624, 0.0132], ["N", 0.8374, 0.0003, 0.0112], ["N", 0.6664, 0.1639, 0.013], ["N", 0.831, 0.496, 0.0127], ["N", 0.9969, 0.8296, 0.0118], ["N", 0.0015, 0.3337, 0.0128], ["Ga", 0.1662, 0.6644, 0.0536], ["Ga", 0.3355, 0.0012, 0.0533], ["Ga", 0.1655, 0.167, 0.052], ["Ga", 0.3329, 0.5001, 0.0522], ["Ga", 0.5, 0.8328, 0.0526], ["Ga", 0.5009, 0.3339, 0.0528], ["Ga", 0.6662, 0.6662, 0.0524], ["Ga", 0.834, 0.0003, 0.0514], ["Ga", 0.6672, 0.1666, 0.0524], ["Ga", 0.833, 0.4996, 0.0522], ["Ga", 0.9972, 0.833, 0.0524], ["Ga", 0.0004, 0.3331, 0.0522], ["N", 0.0, 0.5, 0.0656], ["N", 0.1667, 0.8333, 0.0656], ["N", 0.0, 0.0, 0.0656], ["N", 0.1667, 0.3333, 0.0656], ["N", 0.3333, 0.6667, 0.0656], ["N", 0.3333, 0.1667, 0.0656], ["N", 0.5, 0.5, 0.0656], ["N", 0.6667, 0.8333, 0.0656], ["N", 0.5, 0.0, 0.0656], ["N", 0.6667, 0.3333, 0.0656], ["N", 0.8333, 0.6667, 0.0656], ["N", 0.8333, 0.1667, 0.0656], ["Ga", 0.0, 0.5, 0.1052], ["Ga", 0.1667, 0.8333, 0.1052], ["Ga", 0.0, 0.0, 0.1052], ["Ga", 0.1667, 0.3333, 0.1052], ["Ga", 0.3333, 0.6667, 0.1052], ["Ga", 0.3333, 0.1667, 0.1052], ["Ga", 0.5, 0.5, 0.1052], ["Ga", 0.6667, 0.8333, 0.1052], ["Ga", 0.5, 0.0, 0.1052], ["Ga", 0.6667, 0.3333, 0.1052], ["Ga", 0.8333, 0.6667, 0.1052], ["Ga", 0.8333, 0.1667, 0.1052], ["N", 0.1667, 0.6667, 0.1182], ["N", 0.3333, 1.0, 0.1182], ["N", 0.1667, 0.1667, 0.1182], ["N", 0.3333, 0.5, 0.1182], ["N", 0.5, 0.8333, 0.1182], ["N", 0.5, 0.3333, 0.1182], ["N", 0.6667, 0.6667, 0.1182], ["N", 0.8333, 1.0, 0.1182], ["N", 0.6667, 0.1667, 0.1182], ["N", 0.8333, 0.5, 0.1182], ["N", 0.0, 0.8333, 0.1182], ["N", 1.0, 0.3333, 0.1182], ["Ga", 0.1667, 0.6667, 0.1579], ["Ga", 0.3333, 1.0, 0.1579], ["Ga", 0.1667, 0.1667, 0.1579], ["Ga", 0.3333, 0.5, 0.1579], ["Ga", 0.5, 0.8333, 0.1579], ["Ga", 0.5, 0.3333, 0.1579], ["Ga", 0.6667, 0.6667, 0.1579], ["Ga", 0.8333, 1.0, 0.1579], ["Ga", 0.6667, 0.1667, 0.1579], ["Ga", 0.8333, 0.5, 0.1579], ["Ga", 0.0, 0.8333, 0.1579], ["Ga", 1.0, 0.3333, 0.1579], ["N", 0.0, 0.5, 0.1708], ["N", 0.1667, 0.8333, 0.1708], ["N", 0.0, 0.0, 0.1708], ["N", 0.1667, 0.3333, 0.1708], ["N", 0.3333, 0.6667, 0.1708], ["N", 0.3333, 0.1667, 0.1708], ["N", 0.5, 0.5, 0.1708], ["N", 0.6667, 0.8333, 0.1708], ["N", 0.5, 0.0, 0.1708], ["N", 0.6667, 0.3333, 0.1708], ["N", 0.8333, 0.6667, 0.1708], ["N", 0.8333, 0.1667, 0.1708], ["Ga", 0.0, 0.5, 0.2105], ["Ga", 0.1667, 0.8333, 0.2105], ["Ga", 0.0, 0.0, 0.2105], ["Ga", 0.1667, 0.3333, 0.2105], ["Ga", 0.3333, 0.6667, 0.2105], ["Ga", 0.3333, 0.1667, 0.2105], ["Ga", 0.5, 0.5, 0.2105], ["Ga", 0.6667, 0.8333, 0.2105], ["Ga", 0.5, 0.0, 0.2105], ["Ga", 0.6667, 0.3333, 0.2105], ["Ga", 0.8333, 0.6667, 0.2105], ["Ga", 0.8333, 0.1667, 0.2105], ["N", 0.1667, 0.6667, 0.2234], ["N", 0.3333, 1.0, 0.2234], ["N", 0.1667, 0.1667, 0.2234], ["N", 0.3333, 0.5, 0.2234], ["N", 0.5, 0.8333, 0.2234], ["N", 0.5, 0.3333, 0.2234], ["N", 0.6667, 0.6667, 0.2234], ["N", 0.8333, 1.0, 0.2234], ["N", 0.6667, 0.1667, 0.2234], ["N", 0.8333, 0.5, 0.2234], ["N", 0.0, 0.8333, 0.2234], ["N", 1.0, 0.3333, 0.2234], ["H", 0.3333, 1.0, 0.2441], ["H", 0.1667, 0.1667, 0.2441], ["H", 0.3333, 0.5, 0.2441], ["H", 0.5, 0.8333, 0.2441], ["H", 0.6667, 0.6667, 0.2441], ["H", 0.6667, 0.1667, 0.2441], ["H", 0.8333, 0.5, 0.2441], ["H", 0.0, 0.8333, 0.2441], ["H", 1.0, 0.3333, 0.2441], ["O", 0.3344, 0.1508, 0.9646], ["N", 0.3321, 0.6435, 0.9067], ["N", 0.8187, 0.4272, 0.86], ["Ba", 0.6212, 0.5006, 0.6815], ["Zr", 0.8278, 0.3188, 0.6797], ["Zr", 0.3572, 0.8351, 0.6298], ["O", 0.0931, 0.6555, 0.7442], ["N", 0.7472, 0.1031, 0.6923], ["Ba", 0.8546, 0.5901, 0.7662], ["Ba", 0.2023, 0.1981, 0.9273], ["Zr", 0.4914, 0.1783, 0.6327], ["O", 0.4125, 0.2835, 0.6559], ["O", 0.5669, 0.1357, 0.8603], ["O", 0.5314, 0.8493, 0.86], ["O", 0.3404, 0.1877, 0.607], ["O", 0.1158, 0.5442, 0.8549], ["O", 0.782, 0.4705, 0.9171], ["O", 0.3144, 0.6607, 0.6067], ["O", 0.925, 0.0067, 0.7989], ["Zr", 0.3758, 0.66, 0.6838], ["Zr", 0.5778, 0.7386, 0.8907], ["O", 0.0492, 0.7752, 0.8673], ["N", 0.6728, 0.3165, 0.6093], ["Ba", 0.1369, 0.2384, 0.7863], ["Ba", 0.5684, 0.5493, 0.8216], ["Ba", 0.7593, 0.0588, 0.6319], ["O", 0.2112, 0.6733, 0.656], ["O", 0.8051, 0.6336, 0.9619], ["O", 0.5372, 0.6653, 0.7012], ["O", 0.1761, 0.357, 0.9608], ["N", 0.78, 0.9092, 0.8831], ["Zr", 0.4696, 0.1424, 0.9417], ["Zr", 0.6502, 0.3032, 0.8857], ["Zr", 0.1886, 0.5179, 0.94], ["Ba", 0.4571, 0.5547, 0.7475], ["O", 0.1838, 0.3512, 0.6066], ["N", 0.5391, 0.1106, 0.7299], ["O", 0.7063, 0.9608, 0.7453], ["Zr", 0.1572, 0.4943, 0.6329], ["Zr", 0.9525, 0.3512, 0.8756], ["Ba", 0.9908, 0.7217, 0.9219], ["O", 0.1395, 0.3279, 0.8835], ["O", 0.2841, 0.4778, 0.8274], ["O", 0.2028, 0.8458, 0.6071], ["O", 0.2834, 0.7747, 0.8103], ["O", 0.5092, 0.9965, 0.9622], ["N", 0.5988, 0.1422, 0.7584], ["Zr", 0.695, 0.033, 0.8747], ["Zr", 0.9522, 0.6106, 0.8419], ["N", 0.8859, 0.3891, 0.7167], ["O", 0.02, 0.4502, 0.9137], ["Zr", 0.2791, 0.5101, 0.8695], ["O", 0.7603, 0.7535, 0.6548], ["O", 0.0048, 0.5016, 0.9624], ["O", 0.8433, 0.6804, 0.8224], ["O", 0.239, 0.511, 0.7122], ["Zr", 0.5167, 0.2796, 0.7533], ["Zr", 0.8411, 0.3443, 0.939], ["O", 0.6178, 0.4506, 0.7323], ["Ba", 0.8002, 0.9571, 0.9397], ["O", 0.5073, 0.8579, 0.6593], ["O", 0.365, 0.9947, 0.6558], ["N", 0.9707, 0.2631, 0.7546], ["Zr", 0.6299, 0.4977, 0.9383], ["Zr", 0.8489, 0.4821, 0.6229], ["Ba", 0.7316, 0.2526, 0.8116], ["O", 0.604, 0.7265, 0.7854], ["N", 0.4991, 0.2923, 0.9139], ["O", 0.0752, 0.9863, 0.6877], ["Zr", 0.7211, 0.728, 0.6173], ["Zr", 0.78, 0.173, 0.7356], ["Zr", 0.1877, 0.5744, 0.8087], ["O", 0.9175, 0.9385, 0.6048], ["O", 0.3278, 0.9546, 0.9198], ["O", 0.5908, 0.3676, 0.7896], ["Ba", 0.9489, 0.9343, 0.8461], ["O", 0.4838, 0.4714, 0.964], ["N", 0.5407, 0.5307, 0.6089], ["O", 0.6376, 0.841, 0.6035], ["O", 0.9805, 0.5157, 0.8067], ["O", 0.0245, 0.9953, 0.9596], ["O", 0.8619, 0.1789, 0.8515], ["O", 0.4811, 0.5562, 0.8694], ["O", 0.227, 0.5229, 0.7721], ["Ba", 0.2271, 0.2305, 0.6993], ["O", 0.5826, 0.9141, 0.9126], ["O", 0.3235, 0.2547, 0.7498], ["N", 0.3097, 0.4828, 0.6558], ["O", 0.961, 0.3507, 0.6481], ["Ba", 0.1067, 0.7657, 0.6981], ["O", 0.0177, 0.5044, 0.6031], ["Zr", 0.4031, 0.8324, 0.9323], ["Ba", 0.328, 0.8897, 0.859], ["Ba", 0.1068, 0.968, 0.6367], ["O", 0.3735, 0.8256, 0.7061], ["O", 0.8396, 0.1909, 0.962], ["Ba", 0.8036, 0.8892, 0.7004], ["Zr", 0.5271, 0.0217, 0.6902], ["O", 0.8503, 0.6494, 0.6044], ["O", 0.6166, 0.2169, 0.6665], ["O", 0.5023, 0.0151, 0.6077], ["O", 0.8383, 0.5066, 0.6622], ["O", 0.658, 0.6678, 0.9192], ["O", 0.6553, 0.313, 0.9619], ["Ba", 0.412, 0.8607, 0.759], ["Zr", 0.7828, 0.8834, 0.7723], ["N", 0.767, 0.2199, 0.9023], ["Zr", 0.08, 0.4681, 0.7383], ["Zr", 0.3652, 0.3856, 0.6268], ["N", 0.2989, 0.6912, 0.9628], ["O", 0.8557, 0.8018, 0.7467]]}, "definitions": "The barrier for holes is the channel's valence edge less the insulator's, and that for electrons is the insulator's conduction edge less the channel's. By our own rule, the glass's valence edge passes over one filled level for every 20 anions, which in oxides usually puts it 0.2 to 0.7 eV under the highest, and with nitrogen can put it further. Its conduction edge passes over up to as many empty levels that are spread over fewer than ten atoms.", "run_times": ["r²SCAN and HSE06 on the channel's crystal (4 atoms): 11 s on 16 vCPUs (Intel Xeon).", "melt, quench and vibrations of the glass with PET-MAD, 6 runs (98 atoms): 1,295 to 1,901 s each on 4 vCPUs (AMD EPYC).", "r²SCAN relaxation of the glass in the DFT code, 6 runs (98 atoms): 271 to 665 s each on 16 vCPUs (Intel Xeon).", "levels of the glass in the DFT code, once with HSE06 and twice with dielectric-dependent PBE0, 6 runs (98 atoms): 406 to 745 s each on 16 vCPUs (Intel Xeon).", "melt and quench of the insulator on the channel with PET-MAD, 10 runs (279 atoms): 541 to 3,741 s each on 16 vCPUs (AMD EPYC, Intel Xeon).", "r²SCAN relaxation of the stack in the DFT code, 10 runs (369 atoms): 505 to 1,598 s each on 16 vCPUs (Intel Xeon)."]}